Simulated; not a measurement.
{"formula": "NaUSiO5", "space_group": "C2/c", "property": "effective masses", "method": {"name": "r²SCAN+U without spin–orbit coupling or phonons, as the bare bands' conductivity masses, averaged over each edge's carriers at 300 K", "program": "The DFT code and BoltzTraP2 26.3.1"}, "notes": ["A carrier's mass is the harmonic mean over directions.", "The distance to the next band is the least at one k-point, among the states within 0.1 eV of the edge.", "The moments are held in their order, which a real crystal may have lost at 300 K. Another order, even of nearly the same energy, can halve or double a heavy mass.", "Values are capped at 50 mₑ. A heavier mass is only rough, and the interpolation's noise can make it far too light.", "These masses can depend strongly on the U, and with the same U two codes differed by a quarter in one of our tests. Real carriers in such a crystal may hop as small polarons, which are left out.", "In reality an actinide's 5f bands are much changed by spin–orbit coupling and by correlation, which are left out, so the figures for any edge that is made of them are only a rough guide.", "Coordinates of k are in the reciprocal axes of the conventional cell.", "The remaining notes are on the crystal's structure and ground state.", "The ground state's moments on uranium are the spins alone, without the orbital moments that spin–orbit coupling brings. The real moments on uranium, and their order, may be quite different, or they may vanish.", "In our tests on UO₂, CeO₂ and CeF₃, the gap in r²SCAN+U was about 1 to 3 eV too narrow (against the measured gaps in Chen and Kaltsoyannis, J. Phys. Chem. C 126, 11426, 2022; Lukens et al., Chemical Science, 2023; and Itoh et al., Journal of Luminescence, 2009).", "With spin–orbit coupling a gap in r²SCAN+U is usually too narrow, so it needn't be nearer the real one than the gap without.", "r²SCAN+U can choose the wrong magnetic order, or give one to a crystal that really has none."], "caution": "Some of these results are doubtful; see the notes after them.", "structure": {"cell": {"a": 7.063, "b": 9.021, "c": 7.793, "beta": 114.61}, "sites": [["Na", "4e", 0, 0.3386, 0.25], ["U", "4a", 0, 0, 0], ["Si", "4e", 0, 0.678, 0.25], ["O", "4e", 0, 0.0857, 0.25], ["O", "8f", 0.0968, 0.2165, 0.635], ["O", "8f", 0.1768, 0.4326, 0.8965]], "relaxed_in": "r²SCAN+U (U = 1 eV on uranium)", "starting_structure": "a calculated one from the Alexandria database"}, "values": {"electron_mass_mₑ": 3.8, "electron_masses_by_direction_mₑ": {"along c": 1.4, "along b": 28, "normal to the bc plane": 38}, "electron_density_of_states_mass_mₑ": 10, "effective_density_of_conduction_states_at_300_K_per_cm3": 8.1e+20, "conduction_bottom_at": "Γ", "distance_to_the_next_conduction_band_of_its_spin_eV": 0.04, "hole_mass_mₑ": "over 50", "hole_masses_by_direction_mₑ": {"at 7° from c": "over 50", "along b": "over 50", "at 7° from the normal to the bc plane": "over 50"}, "hole_density_of_states_mass_mₑ": 46, "effective_density_of_valence_states_at_300_K_per_cm3": 7.7e+21, "valence_top_at": "zone-boundary point k = (0, 1, 0.5)", "distance_to_the_next_valence_band_of_its_spin_eV": 1.02}, "ground_state": {"method": "r²SCAN+U", "program": "dft", "energy_above_hull_meV_per_atom": 0, "magnetic_order": "antiferromagnetic"}, "notes_on_the_results": {"notes": ["The valence band comes within 0.02 eV of its top at Γ too.", "Holes, whose edge lies at the zone-boundary point k = (0, 1, 0.5): 3200 mₑ at 7° from c, 9200 along b and 18000 at 7° from the normal to the bc plane, with a harmonic mean of 6300. Their band comes within 0.02 eV of that edge at Γ, where the gap counts as direct. Their density-of-states mass, with all bands and valleys, is 45.7 mₑ. At the edge's own wavevector, the next band of its spin lies 1.20 eV lower. Among the states within 0.1 eV of the edge, that vertical distance falls to about 1.02 eV."], "on_the_method": {"known_error": "We have no test on magnets or on bands as narrow as its electrons' and holes', whose masses depend strongly on the functional and the U, and whose real carriers often hop as small polarons."}}, "run_times": {"this_property": ["r²SCAN+U single point with band energies, 5 runs (16 atoms, 160 k-points, spin-polarised): from 45 s (bands at 123 k-points) to 1.7 min (bands at 300 k-points) on 16 vCPUs, summing to 6.4 min.", "BoltzTraP2, band interpolation and Boltzmann transport (16 atoms, 18 bands, 650 irreducible k-points): 17 s on 4 vCPUs (AMD EPYC).", "Together these used 1.7 vCPU-hours."]}}